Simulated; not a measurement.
{"formula": "Ba2Pt(OH)8", "space_group": "Pbca", "property": "a calculation that gave no result", "of": {"calculation": "Bader's analysis"}, "method": {"name": "Bader's analysis, for the crystal as relaxed in r²SCAN", "program": "dft"}, "notes": ["The remaining notes are on the crystal's structure and ground state.", "In our tests on compounds of Rh, Ir, Pd, Pt or Au with oxygen or a halogen, the gap in r²SCAN was typically 30 to 50% narrower than HSE06's, which may itself be too wide."], "structure": {"cell": {"a": 8.633, "b": 8.711, "c": 10.338}, "sites": [["Ba", "8c", 0.2143, 0.2211, 0.2744], ["Pt", "4a", 0, 0, 0], ["O", "8c", 0.0013, 0.7177, 0.4314], ["O", "8c", 0.067, 0.5735, 0.1306], ["O", "8c", 0.0725, 0.5741, 0.674], ["O", "8c", 0.2181, 0.0246, 0.9343], ["H", "8c", 0.0097, 0.5176, 0.7382], ["H", "8c", 0.029, 0.7172, 0.0058], ["H", "8c", 0.0308, 0.0198, 0.5905], ["H", "8c", 0.2162, 0.5421, 0.0105]], "relaxed_in": "r²SCAN", "starting_structure": "a calculated one from the Materials Project"}, "ground_state": {"method": "r²SCAN", "program": "dft", "energy_above_hull_meV_per_atom": 0, "magnetic_order": "none"}, "notes_on_the_results": {"notes": ["The DFT code has no result, since this run didn't finish."]}, "run_times": {"this_calculation": ["r²SCAN single point with Bader charges, stopped by an error, 3 runs (76 atoms, 54 k-points): 5.3 to 7.2 min each on 16 vCPUs (Intel Xeon), summing to 19 min."]}}